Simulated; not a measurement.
{"formula": "Cr5CoRh6", "space_group": "Immm", "property": "magnetic ground state among collinear orders", "method": {"name": "r²SCAN", "program": "dft", "known_error": "On metals of V to Ni other than oxides and halides in our tests, it told rightly whether a magnet has a net moment or is an antiferromagnet in 82 of 96, made strong magnets' net moments 14% too large on average, and gave moments to 13 of 22 that have no magnetic order. Its competing phases and elements may have used any of our builds. Put on one zero, their energies agreed within 0.13 meV per atom in nine of ten, but about one magnetic run in fifty ended in another state."}, "notes": ["The moments are spins alone, and a site's is that within a sphere whose radius is about 0.4 of its atom's shortest bond.", "A label such as Cr1 counts that element's sites, in the structure's order.", "r²SCAN puts the magnetic metals Cr, Fe and Co too low in energy beside many of their compounds, so one that has been made can seem unstable, most of all where that element is among its competing phases.", "Plain r²SCAN's moments in the antiferromagnetic metals that we tested were about right where the measured ones are large, but 1 to 2 μB too high where those are about 2 μB or less. Plain r²SCAN also gives moments, small or large, to many metals that have no magnetic order.", "r²SCAN's large moments on Cr made several metals' volumes over 5% too large in our tests."], "caution": "Some of these results are doubtful; see the notes after them.", "values": {"magnetic_order": "antiferromagnetic", "kind_of_order_is_decided_in_this_method": true, "net_moment_μB_per_formula_unit": 0.0, "site_moments_μB": {"Cr1": [2.84, -2.84], "Cr2": [2.74, -2.74], "Cr3": [2.84, -2.84], "Co": [2.04, -2.04], "Rh1": [0.17, -0.17], "Rh2": [0.08, -0.08]}, "list_of_orders": [{"order": "the ground state's order (spins opposed in all of the Cr1–Cr3 pairs at 2.68 Å, all of the Co–Cr2 pairs at 2.71 Å, all of the Cr2–Cr3 pairs at 2.72 Å and none of the Co–Cr1 pairs at 3.64 Å)", "energy_meV_per_magnetic_atom": -299}, {"order": "spins opposed in all of the Cr1–Cr3 pairs at 2.68 Å, all of the Co–Cr2 pairs at 2.71 Å, none of the Cr2–Cr3 pairs at 2.72 Å and none of the Co–Cr1 pairs at 3.64 Å", "energy_meV_per_magnetic_atom": -219}, {"order": "spins opposed in all of the Cr1–Cr3 pairs at 2.68 Å, none of the Co–Cr2 pairs at 2.71 Å, all of the Cr2–Cr3 pairs at 2.72 Å and none of the Co–Cr1 pairs at 3.64 Å", "energy_meV_per_magnetic_atom": -205}, {"order": "Co opposed to Cr (spins opposed in none of the Cr1–Cr3 pairs at 2.68 Å, all of the Co–Cr2 pairs at 2.71 Å, none of the Cr2–Cr3 pairs at 2.72 Å and all of the Co–Cr1 pairs at 3.64 Å)", "energy_meV_per_magnetic_atom": -82}, {"order": "parallel spins", "energy_meV_per_magnetic_atom": 0}]}, "structure": {"cell": {"a": 3.827, "b": 7.289, "c": 11.478}, "sites": [["Cr", "2a", 0, 0, 0], ["Cr", "4i", 0, 0, 0.3323], ["Cr", "4j", 0.5, 0, 0.1632], ["Co", "2d", 0.5, 0, 0.5], ["Rh", "4h", 0, 0.2424, 0.5], ["Rh", "8l", 0, 0.254, 0.1652]], "relaxed_in": "r²SCAN", "starting_structure": "a calculated one from the Alexandria database"}, "ground_state": {"method": "r²SCAN", "program": "dft", "energy_above_hull_meV_per_atom": 20}, "notes_on_the_results": {"notes": ["By their coarse meshes of k-points, the list's energies can be several meV off.", "Spins are opposed in all of the Cr1–Cr3 pairs at 2.68 Å and in all of the Co–Cr2 pairs at 2.71 Å. The spins form alternating (100) layers, 1.9 Å apart.", "This is the lowest state found from 51 collinear starts. The list's distances and energies, per Cr or Co atom, are from rougher runs with fewer k-points, on one structure close to the final one. With the two compared states relaxed and with the full k-points, this state lies 241 meV per Cr or Co atom below parallel spins. The list leaves out further states, from −190 up."]}}